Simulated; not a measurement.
{"defect": "interstitial O", "stack": "monoclinic HfO₂(001) between TaN(001) electrodes", "series": ["Interstitial O, in a stack of monoclinic HfO₂(001) between TaN(001) electrodes, by its depth", "Interstitials in the middle of the oxide, in a stack of monoclinic HfO₂(001) between TaN(001) electrodes, by the element", "Interstitial O in the middle of the oxide, for monoclinic HfO₂ between electrodes, by the electrode"], "model": "The clean cell has 310 atoms and an area of 132 Å², with sides of 11.5 and 11.6 Å. It repeats the electrode and the oxide with no vacuum, so it's a shorted capacitor with two interfaces, whose outer planes of metal are 19.0 Å apart. The electrode is 5 atomic planes of stoichiometric rock-salt TaN(001). It's strained by +3.4% and +2.0% in the plane, to fit the oxide, which has r²SCAN's lattice. The oxide has its exact formula, with no further oxygen for the electrode. From interface 1 to 2, its planes of 10 cations have 12, 18, 20, 20, 20, 19 and 11 O atoms before, between and after them. The electrode has drawn O outwards, so that the oxide's outer layers are rebuilt and have O vacancies of their own. The learned potential PET-MAD annealed its faces from 2200 K, with springs that kept the electrode whole and the layers from mixing. r²SCAN took the lowest of 2 such stacks, tried 28 local disturbances on it (none of the last round lowered it by over 0.06 eV), and relaxed its atoms and period. It is one model, and a real interface has many structures. ", "method": "Plane-wave PAW DFT, with waves that fade out about a cutoff of 510 eV and end at 561, a shifted 2×2×1 k-mesh and 0.2 eV of Gaussian smearing, extrapolated to none. The meta-GGA r²SCAN and the screened hybrid HSE06 each relaxed all the atoms, and the meta-GGA LAK is a single point on r²SCAN's structures. Each functional's last run had a search for lower electronic states, and a free spin unless a note says otherwise. A hybrid gives the oxide the widest gap of these, and is the least suited to the metal. The learned potential PET-MAD relaxed 29 starts at this site. r²SCAN relaxed 3 of the resulting forms, and then the lowest with its ions moved as for a higher and a lower charge. HSE06 began from r²SCAN's lowest, from any near rival of another charge, and with those moves if a level lay near the Fermi level. Before r²SCAN's lowest form was chosen, another learned potential relaxed 64 distortions of the best so far, and r²SCAN relaxed 1 of the new forms that it gave. The lattice is the clean stack's. Every formation energy includes r²SCAN's step to a 4×4×1 mesh, which is +0.00 eV. The oxide's band edges are its bulk's in the same functional, lined up by the potential at its inner atoms. The cell is neutral, so any charge on the defect comes from the electrodes, whose Fermi level sets it. Every value is for this cell's 7.5 × 10¹³ defects per cm², with no correction to a lone defect. Inside the oxide that density favours smaller charges, lowers a positive defect's levels and raises a negative one's. No value has vibrations or temperature.", "known_errors": "Against 10 measured barriers for electrons, in stacks with stoichiometric interfaces, HSE06 was 1.34 eV off on average (42% of their size), mostly too low. That failed our check, as it did no better between like cases than predicting no change. Against 8 measured barriers for electrons, in stacks with oxidised interfaces, HSE06 was 0.80 eV off on average (25% of their size), mostly too low. That failed our check, as it did no better between like cases than predicting no change. A defect's shift of the barrier had the measured sign in 9 of 9 cases in HSE06, as a median over sites, though 7 of those medians were under 0.1 eV. No formation energy or size of a shift was checked. Where this model's barriers differ from a real gate's, a defect inside the oxide can take another charge there, and its energy differs by about its charge times that. In r²SCAN, doubling the cell's area (at one k-point) lowered the formation energies of charged defects inside the oxide by 0.07 to 0.21 eV in HfO₂ (four cases, averaging 3.5% of their mean size) and by 0.4 to 0.5 eV in SiO₂ (three, 23%). It moved two in amorphous Al₂O₃ by −0.1 and +0.7 eV, the second of which had rebuilt the small cell's glass, and two at an interface by up to 0.06 eV. A harder search, from other random starts, agreed within 0.02 eV in 22 of 23 sampled cases, and lowered one O vacancy in a glass by 1.4 eV (23%). Both used only PET-MAD. Further starts from another learned potential lowered 5 of 50 cases by over 0.1 eV, by a median of 0.4 eV (19%) and up to 4.8, and the method says whether this case had those. No search annealed, so a lower form can still be missed, above all in a glass.", "notes": ["The clean oxide has filled states of its own in its gap, 0.5 eV under the Fermi level in r²SCAN.", "Only places within 3 to 4 Å of one void were tried."], "conventions": "A formation energy exchanges atoms with O₂ molecules. Edges and peaks count from the Fermi level, and the near atoms' places from the defect, with z rising through the oxide from interface 1 to 2. The barrier runs from the Fermi level to the oxide's conduction edge, and HSE06's is for its own relaxed stack. The bands' shift fades towards a far electrode because the two are shorted. A peak is one in the density of Kohn–Sham states on the oxide's atoms near the defect, between −5 and +2.8 eV, and isn't a charge transition level. An orbital of both spins that lay wholly on those atoms would count as two states. The defect's charge state counts from the clean site, and is inferred from the count of electrons, the spin and the electrode's gain of Bader electrons, where those agree. Other charge states are given if they were found within 0.7 eV in r²SCAN, or 0.35 in HSE06. The electrode's gain is a tenth to four fifths of the charge, since the oxide's polarisation offsets part of it, and its outer layer can take part.", "formation_energy_eV": {"HSE06": -6.17, "LAK": -6.27, "r²SCAN": -6.37}, "inferred_charge_state": {"HSE06": "0", "LAK": "0", "r²SCAN": "0"}, "agreement_of_the_functionals": {"formation_energy": "the same sign in all, with a spread of 0.20 eV, or 3% of its mean size"}, "relaxed_structure": {"HSE06": {"bonds_angstrom": {"O311": {"Hf209": 2.05, "Hf204": 2.09, "Hf178": 2.14}}, "new_bonds_between_host_atoms_angstrom": {"Hf149–O188": 2.1, "Hf173–O199": 2.21, "O199–Hf202": 2.23}, "broken_bonds_angstrom": {"O188–Hf202": 4.38, "O188–Hf209": 4.22, "O199–Hf204": 4.44}, "largest_move_of_a_host_atom_angstrom": {"within 5 Å": 2.52, "beyond": 0.11}, "near_atoms_angstrom": {"O311": [0.0, 0.0, 0.0], "Hf209": [0.57, -1.75, 0.9], "Hf204": [-0.8, 1.87, 0.47], "Hf178": [1.16, 0.31, -1.78], "O199": [2.05, -1.32, -0.7], "O184": [0.19, 2.16, -1.36], "O190": [-2.54, 1.05, -0.68], "O229": [0.2, -0.77, 2.73], "O214": [-1.44, -2.08, 1.32], "O220": [-2.1, 0.86, 1.86], "O169": [-0.81, 0.01, -2.9], "O213": [0.93, 2.61, 1.25], "O193": [2.9, 1.2, -0.43], "Hf175": [-2.57, -0.57, -1.98], "O185": [-2.06, -2.4, -1.3], "O218": [2.46, -1.47, 1.88], "O194": [0.49, -3.39, -0.45]}}, "r²SCAN": {"bonds_angstrom": {"O311": {"Hf209": 2.05, "Hf204": 2.1, "Hf178": 2.15}}, "new_bonds_between_host_atoms_angstrom": {"Hf149–O188": 2.09, "Hf173–O199": 2.2, "O199–Hf202": 2.23}, "broken_bonds_angstrom": {"O188–Hf202": 4.35, "O188–Hf209": 4.22, "O199–Hf204": 4.45}, "largest_move_of_a_host_atom_angstrom": {"within 5 Å": 2.53, "beyond": 0.09}}}, "other_minima_without_the_electronic_search": {"r²SCAN": [{"eV_higher": 1.61, "bonded_to": "three Hf"}, {"eV_higher": 1.84, "bonded_to": "three Hf", "spin_in_the_oxide_muB": 0.6}]}, "electrons": {"HSE06": {"oxide_edges_nearest_the_defect_in_the_clean_stack_eV": {"valence": -4.81}, "those_edges_as_the_layer_of_defects_shifts_them_eV": {"valence": -4.79, "conduction": 0.89}, "peaks_that_it_adds_in_that_gap": "none found", "bader_electrons_gained_by_the_electrode": 0.02, "bader_charges": {"O311": -1.38, "Hf209": 2.77, "Hf204": 2.77, "Hf178": 2.77}, "their_changes_from_the_clean_stack": {"Hf209": 0.0, "Hf204": 0.0, "Hf178": 0.49}, "spin_on_the_near_atoms_muB": 0.0, "shift_of_the_oxide's_bands_eV_by_distance_from_that_interface": {"4 Å": 0.04, "7 Å": 0.02, "10 Å": 0.02, "13 Å": 0.01, "15 Å": 0.01}}, "LAK": {"oxide_edges_nearest_the_defect_in_the_clean_stack_eV": {"valence": -4.19}, "those_edges_as_the_layer_of_defects_shifts_them_eV": {"valence": -4.16, "conduction": 0.64}, "peaks_that_it_adds_in_that_gap": "none found", "bader_electrons_gained_by_the_electrode": 0.02, "bader_charges": {"O311": -1.39, "Hf209": 2.78, "Hf204": 2.78, "Hf178": 2.78}, "their_changes_from_the_clean_stack": {"Hf209": 0.0, "Hf204": 0.0, "Hf178": 0.5}, "spin_on_the_near_atoms_muB": 0.0, "shift_of_the_oxide's_bands_eV_by_distance_from_that_interface": {"4 Å": 0.03, "7 Å": 0.02, "10 Å": 0.02, "13 Å": 0.02, "15 Å": 0.01}}, "r²SCAN": {"oxide_edges_nearest_the_defect_in_the_clean_stack_eV": {"valence": -4.01}, "those_edges_as_the_layer_of_defects_shifts_them_eV": {"valence": -3.98, "conduction": 0.6}, "peaks_that_it_adds_in_that_gap": "none found", "bader_electrons_gained_by_the_electrode": 0.01, "bader_charges": {"O311": -1.36, "Hf209": 2.73, "Hf204": 2.73, "Hf178": 2.73}, "their_changes_from_the_clean_stack": {"Hf209": 0.0, "Hf204": 0.0, "Hf178": 0.47}, "spin_on_the_near_atoms_muB": 0.0, "shift_of_the_oxide's_bands_eV_by_distance_from_that_interface": {"4 Å": 0.03, "7 Å": 0.02, "10 Å": 0.02, "13 Å": 0.02, "15 Å": 0.01}}}, "run_times": ["search of the defect's forms with the learned potential PET-MAD (311 atoms): 468 s on 16 vCPUs (Intel Xeon).", "relaxation with r²SCAN (310 atoms): 14 s on one H200.", "single point with r²SCAN, 2 runs (310 atoms): 575 to 1,690 s each on 32 vCPUs (AMD EPYC).", "relaxation with r²SCAN, 5 runs (311 atoms): 1,361 to 3,423 s each on 32 vCPUs (AMD EPYC 9755, Intel Xeon).", "relaxations with a learned potential, and not DFT (311 atoms): 10 s on one shared H100.", "relaxation with r²SCAN (311 atoms): 38 s on one H100.", "single point with r²SCAN, 2 runs (311 atoms): 27 to 95 s each on one H100.", "single point with HSE06, 2 runs (310 atoms): 286 to 318 s each on one H200.", "relaxation with HSE06 (310 atoms): 84 s on one H200.", "relaxation with HSE06 (311 atoms): 104 s on one H100.", "single point with HSE06 (311 atoms): 385 s on one H100.", "single point with LAK (310 atoms): 2,741 s on 32 vCPUs (AMD EPYC).", "single point with LAK (311 atoms): 133 s on one H100."]}